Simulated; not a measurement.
{"formula": "NbPd2Se3", "space_group": "P2_1/m", "property": "orbital make-up of the electronic states", "method": {"name": "r²SCAN+rVV10, with Löwdin's projections of the states", "program": "our DFT code", "known_error": "In our tests on 61 crystals, our DFT code and VASP agreed within 0.05 eV on a centre and 1 point on a share nine times in ten, but another choice of orbitals often changes a share by 10 to 60% of itself, and typically moves a centre by 0.1 eV, or by 0.3 for an early metal's d and 0.7 for a metal's p."}, "notes": ["Our DFT code projects the states on free atoms' orbitals, made orthogonal by Löwdin's method, and our own script averages over energy, so counts and shares are approximate.", "A shell's centre is the mean energy of the middle 80% of its filled states, over all its element's atoms, and its marks are the means around their 10% and 90% points. Its count includes its share of the bonds, so a formally empty shell has one too.", "Energies are from the Fermi level, and states are counted down to −12 eV, or −17 for Nb 4d and Se 4p. A shell may have gaps between its marks, so its centre is a mean and needn't be a level. Weight in a distant band can pull a mark far out, and the centre too.", "Densities of states are of both spins, and are converged to about 5%, except beside narrow peaks and in dips. Those at the Fermi level are averaged over about 0.1 eV, so beside a steep edge they take in its tail.", "The rest of the states lies in shells that aren't named, such as most elements' outer s, or in no orbital, as between the atoms. Most metals' empty p shells aren't projected on, so their neighbours' counts and shares take in part of that weight.", "These states are calculated without spin–orbit coupling, which would split Se 4p."], "structure": {"cell": {"a": 7.135, "b": 3.602, "c": 9.903, "beta": 99.15}, "sites": [["Pd", "2e", 0.0814, 0.25, 0.4241], ["Pd", "2e", 0.6131, 0.25, 0.0866], ["Nb", "2e", 0.2118, 0.25, 0.7057], ["Se", "2e", 0.5582, 0.25, 0.8136], ["Se", "2e", 0.69, 0.25, 0.4705], ["Se", "2e", 0.9689, 0.25, 0.167]], "relaxed_in": "r²SCAN+rVV10", "starting_structure": "a calculated one from the Alexandria database"}, "values": {"filled_shells": {"Pd 4d": {"electrons_per_atom": 9.1, "centre_eV": -3.04, "lower_mark_eV": -5.0, "upper_mark_eV": -1.0}, "Nb 4d": {"electrons_per_atom": 4.1, "centre_eV": -3.1, "lower_mark_eV": null, "upper_mark_eV": -0.8}, "Se 4p": {"electrons_per_atom": 4.3, "centre_eV": -3.5, "lower_mark_eV": -5.6, "upper_mark_eV": -0.7}}, "states_at_the_fermi_level_per_eV_per_atom": 0.56, "mean_states_per_eV_per_atom_in_ranges_from_the_fermi_level": {"−1.5 to 0 eV": 0.79, "−0.3 to 0 eV": 0.68, "0 to 0.3 eV": 0.35, "0 to 1.5 eV": 0.36}, "shares_at_the_fermi_level_percent": {"Se 4p": 48, "Pd 4d": 35, "Nb 4d": 13, "the rest": 4}, "states_at_the_fermi_level_per_eV_per_atom_of_its_element": {"Pd 4d": 0.59, "Nb 4d": 0.42, "Se 4p": 0.53}}, "ground_state": {"method": "r²SCAN+rVV10", "program": "our DFT code", "energy_above_hull_meV_per_atom": 94, "magnetic_order": "none"}, "notes_on_the_results": {"notes": ["Part of Nb 4d lies far down, among the s bands, which pull its lower mark down to −7.7 eV, so that isn't given as a value.", "Within 1.5 eV of the Fermi level the density of states, per eV and atom and averaged over about 0.1 eV, is highest (1.06) at the lower end of that range. Within 1.5 eV of the Fermi level it is lowest (0.11) at +0.65 eV."]}, "run_times": {"this_property": ["Our DFT code, r²SCAN+rVV10 single point with density of states (12 atoms, 200 k-points, 1,260-point k-mesh for the density of states): 87 s on 16 vCPUs (Intel Xeon)."]}}